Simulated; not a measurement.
{"step": "Al(C2H5)Cl2* → AlCl2* + C2H5*", "face": "D0₂₃-ZrAl₃(110)", "about": "Part of a network of reactions for the thermal atomic layer deposition of ZrAl3 on itself. The slab was cut from the crystal at rev-vdW-DF2's lattice (a = 4.007, c = 17.296 Å), and is 8.6 Å thick, with its lowest 57% of atoms held and Al outermost. In rev-vdW-DF2 it had the lowest surface energy of 26 endings of 5 low-index faces that aren't polar, each in its smallest cell, at chemical potentials midway between those of the film's equilibria with its two neighbouring solids. In rev-vdW-DF2's tests of this slab with Cl, CO and an adatom, a finer k-mesh than the energies' moved an energy of adsorption by up to 0.03 eV (1.9%), a wider cell (where the site was the same) by 0.01 eV (0.7%), and more held layers by 0.05 eV (3.6%), where the percentages are of those energies' mean size. The film is taken to be this form of the crystal, though it may grow in another, or be amorphous.", "method": "Plane-wave PAW DFT in our DFT code. rev-vdW-DF2 made the structures and vibrations, from starts that learned potentials proposed, and r²SCAN+rVV10, optB88-vdW and RPBE are single points on those structures. optB88-vdW is close kin to rev-vdW-DF2, so their agreement shows little, and RPBE has no dispersion, so it binds large fragments too weakly. A star marks what is adsorbed. Each fragment is alone in its cell on a clean face, where a film that grows is crowded and rough. Energies are electronic, with no zero-point energy unless they say so. The slab is Al66Zr18, with its lowest 48 atoms held, in a cell of 1.47 nm² by 25 Å, with a dipole correction. Its k-mesh is 2×2 shifted for structures and 3×3 shifted for energies, which are extrapolated from a Gaussian smearing of 0.2 eV. Each energy had a search for lower electronic states. rev-vdW-DF2's also tested for a magnet, and the other methods have spin only where it found one. Wavenumbers are with the slab held still, so by the reduced mass the stretch of a bond to one of its atoms is too low, by up to about half where that atom is much the lighter. Reactants and products are each at their lowest found, and apart, from runs that aren't among those timed here. Free molecules and solids were relaxed in rev-vdW-DF2 too, in cells and meshes of their own, and each method has one cutoff for them and the slab. Atoms count as bonded within 1.22 times the sum of their covalent radii plus 0.1 Å, and hollows of different stacking aren't told apart.", "search": "The learned potential PET-MAD began 18 scans and 40 guesses with the bonds half made, and refined the lowest, which it also tried at 24 other places. Another learned potential climbed from 32 copies of the lowest tops. DFT tried 2 of the lowest paths, and a lower one may exist. Moves between sites and conformers are taken to be faster than the step. One calculator jumped between all these structures, which is the likely cause of any warning on its trajectory's energy.", "known_errors": ["Against 15 barriers of small molecules on Ru, Rh, Ir and NiAl, derived from measurements (three are those of functionals that match molecular beams, one of them RPBE), the mean absolute error was 0.41 eV (46% of the mean size) in rev-vdW-DF2, 0.50 (55%) in r²SCAN+rVV10, 0.35 (39%) in optB88-vdW and 0.16 (18%) in RPBE. On average rev-vdW-DF2 put the 7 from the gas 0.56 eV (77%) too low, the 5 splittings on the surface 0.29 eV (31%) too low and the 3 recombinations 0.28 eV (22%) too high. In rev-vdW-DF2, 29 differences between them of over 0.2 eV (0.87 on average) were 58% off, and 86% had the right sign. So rev-vdW-DF2 missed our pass mark (0.2 eV and 25%, with differences under 50% off and 85% right in sign). RPBE met it. Trends between faces are barely tested. No measured case had a halogen, a precursor or a large ligand, or was on Mo or a silicide.", "In all 26 whole reactions that were checked against tabulated enthalpies (of metal halides, carbonyls and RuO₄), all four methods put the way from the gaseous precursor to the film too far uphill, by a mean 1.6 to 1.9 eV a molecule (47% to 57% of the mean size). Their spread doesn't show this error, and how it's shared among the steps is unknown.", "A random 162 steps were searched again on PET-MAD alone, about three times as hard and from another seed. In rev-vdW-DF2 its top was over 0.1 eV lower (about 14% of a typical barrier) in 24, and that much higher in 11. Only 10 of the lower ones were converged saddles that lead to the products, and those were at most 0.5 eV lower.", "As a test of the program alone, VASP made r²SCAN+rVV10 single points on the same structures for 1099 steps of smaller fragments without spin. Its barriers differed from our DFT code's by a mean 0.004 eV (0.6% of their mean size), and by at most 0.03."], "outcome": "In DFT a rough band between a minimum of the reactants and one of the products showed no saddle above both, so the top is the highest minimum on it.", "top_above_the_reactants_eV": {"rev-vdW-DF2": 0.34, "r²SCAN+rVV10": 0.3, "optB88-vdW": 0.38, "RPBE": 0.4, "range": "0.10 eV, 28% of their mean size (0.08 eV without RPBE)"}, "top_above_the_free_molecule_eV": {"rev-vdW-DF2": -1.67, "r²SCAN+rVV10": -1.81, "optB88-vdW": -1.62, "RPBE": -0.64, "range": "1.17 eV, 82% of their mean size (0.19 eV without RPBE)", "signs": "agree"}, "reaction_energy_eV": {"rev-vdW-DF2": 0.31, "r²SCAN+rVV10": 0.37, "optB88-vdW": 0.32, "RPBE": 0.18, "range": "0.19 eV, 64% of their mean size (0.06 eV without RPBE)", "signs": "agree"}, "rates": {"about": "By transition-state theory, at kT/h over the highest in free energy of the top and the two sides, with no tunnelling, diffusion or count of equivalent paths. Where two fragments meet, a constant is per site, and is to be multiplied by both coverages. The adsorbate's atoms vibrate harmonically on a rigid slab, with imaginary modes and those under 50 cm⁻¹ raised to that, which understates the entropy of what is loosely bound.", "°C": [200, 300, 400], "forward": {"rev-vdW-DF2_zero_point_change_to_the_top_eV": -0.01, "rev-vdW-DF2_prefactor_over_the_top_at_300_°C_per_s": "9.7e+12", "log10_rate_constant_per_s": {"rev-vdW-DF2": [9.4, 10.1, 10.6], "r²SCAN+rVV10": [9.8, 10.4, 10.9], "optB88-vdW": [9.0, 9.7, 10.3], "RPBE": [8.7, 9.5, 10.1], "range": [1.1, 0.9, 0.8], "range_without_RPBE": [0.8, 0.7, 0.6]}}, "backward": {"rev-vdW-DF2_zero_point_change_to_the_top_eV": 0.0, "rev-vdW-DF2_prefactor_over_the_top_at_300_°C_per_s": "1.5e+12", "log10_rate_constant_per_s": {"rev-vdW-DF2": [11.8, 11.9, 12.0], "r²SCAN+rVV10": [12.8, 12.8, 12.7], "optB88-vdW": [11.4, 11.6, 11.8], "RPBE": [9.7, 10.2, 10.5], "range": [3.1, 2.6, 2.2], "range_without_RPBE": [1.4, 1.2, 0.9]}}, "from_the_gas": {"about": "Of an ideal gas that is trapped at every collision, and then either leaves or takes this step, on 15 sites a nm².", "collisions_per_site_and_s_at_10_Pa": [7200.0, 6500.0, 6000.0], "log10_chance_per_collision": {"rev-vdW-DF2": [0.0, 0.0, 0.0], "r²SCAN+rVV10": [0.0, 0.0, 0.0], "optB88-vdW": [0.0, 0.0, 0.0], "RPBE": [0.0, -0.1, -0.3], "range": [0.0, 0.1, 0.3], "range_without_RPBE": [0.0, 0.0, 0.0]}}}, "in_rev-vdW-DF2": {"apart": {"Al(C2H5)Cl2*": "Al to 3 Al and 1 Zr; Cl to 1 Al (×2)", "AlCl2*": "Al to 4 Al and 1 Zr; Cl to 1 Al", "C2H5*": "C to 1 Al"}, "along_the_path": {"before": {"eV_against_the_top_on_the_structures_mesh": 0.0, "parting_Al1–C2_Å": 2.36, "bonded": "Al to 3 Al and 1 Zr; C to 1 Al; Cl to 1 Al (×2)"}, "top": {"eV_against_the_top_on_the_structures_mesh": 0.0, "parting_Al1–C2_Å": 2.36, "bonded": "Al to 3 Al and 1 Zr; C to 1 Al; Cl to 1 Al (×2)"}, "after": {"eV_against_the_top_on_the_structures_mesh": -0.11, "parting_Al1–C2_Å": 3.37, "bonded": "Al to 4 Al and 1 Zr; C to 1 Al; Cl to 1 Al"}}, "at_the_top": {"bonds_to_the_slab_Å": {"Al1–Al(s)": [2.6, 2.88, 3.04], "Al1–Zr(s)": [2.8], "C2–Al(s)": [2.16], "Cl9–Al(s)": [2.75], "Cl10–Al(s)": [2.58]}, "own_bonds_Å": {"Al1–C2": 2.36, "C2–C5": 1.53, "Al1–Cl9": 2.23, "Al1–Cl10": 2.29}, "bader_charge_e": -1.33, "bader_charges_e": {"Al1": 1.16, "C2": -0.78, "C5": 0.02, "Cl9": -0.84, "Cl10": -0.85}, "work_function_eV": {"clean": 4.21, "with_it": 4.23}, "d_band_centre_of_the_bonded_atoms_when_clean_eV": 1.24, "largest_move_of_a_slab_atom_Å": 0.15, "wavenumbers_cm-1": "39 53 75 90 95 115 127 166 176 206 234 250 335 378 422 488 881 950 990 1172 1204 1350 1383 1420 1445 2868 2882 2920 2950 2995", "structure_Å": "Al1 0.00 0.00 1.29; C2 -2.14 0.17 2.26; H3 -1.31 0.30 2.98; H4 -2.71 1.10 2.48; C5 -2.92 -1.07 2.71; H6 -2.44 -2.00 2.38; H7 -3.03 -1.12 3.80; H8 -3.96 -1.06 2.31; Cl9 0.62 -1.81 2.43; Cl10 0.62 1.91 2.39; Zr(s) 0.26 0.11 -1.49; Al(s) -0.20 2.59 0.03; Al(s) -2.26 0.57 0.14; Al(s) 0.85 -2.50 -0.23"}}, "notes": ["Another path has a saddle in rev-vdW-DF2, at +0.28 eV from this top.", "No barrier was sought between the gas and its adsorbed state.", "In r²SCAN+rVV10 the top lies below the reactants or the products, so the barrier is only the rise to the higher of those."], "run_times": ["a search for a fragment's poses with the learned potential PET-MAD (94 atoms): 876 s on 16 vCPUs (Intel Xeon).", "a search for a step's saddles with the learned potential PET-MAD (94 atoms): 1,348 s on 16 vCPUs (AMD EPYC).", "rev-vdW-DF2 search for a saddle and its ends in our DFT code, with the learned potential PET-MAD choosing the steps, 2 runs (94 atoms): 489 to 1,160 s each on 16 vCPUs (AMD EPYC, Intel Xeon).", "rev-vdW-DF2 relaxation of a slab in our DFT code (84 atoms): 34 s on 16 vCPUs (Intel Xeon).", "rev-vdW-DF2 single point on a slab in our DFT code, with a search for lower electronic states, 3 runs (84 to 94 atoms): 63 to 414 s each on 16 vCPUs (AMD EPYC, Intel Xeon).", "r²SCAN+rVV10 single point on a slab in our DFT code, with a search for lower electronic states, 2 runs (84 to 94 atoms): 99 to 290 s each on 16 vCPUs (AMD EPYC, Intel Xeon).", "optB88-vdW single point on a slab in our DFT code, with a search for lower electronic states, 2 runs (84 to 94 atoms): 36 to 56 s each on 16 vCPUs (AMD EPYC).", "RPBE single point on a slab in our DFT code, with a search for lower electronic states, 2 runs (84 to 94 atoms): 31 to 39 s each on 16 vCPUs (AMD EPYC).", "searches for saddles and their ends with a learned potential, and not DFT (94 atoms): 35 s on one shared H100.", "rev-vdW-DF2 force constants of an adsorbate by finite differences in our DFT code, 2 runs (94 atoms): 772 to 1,271 s each on 16 vCPUs (Intel Xeon)."]}